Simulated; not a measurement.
{"formula": "Tl2MnCr3F12", "space_group": "R-3m", "property": "relaxed structure and formation energy", "method": {"name": "r²SCAN+U (U = 1.7 eV on Mn and 1 eV on Cr)", "program": "our DFT code", "known_error": "On oxides and halides with a U in our tests, it missed measured formation enthalpies by 0.03 eV per atom and volumes by 1% on average. Its competing phases and elements may have used any of our builds. Put on one zero, their energies agreed within 0.13 meV per atom in nine of ten, but about one magnetic run in fifty ended in another state."}, "notes": ["The values with spin–orbit coupling rest on a further run, with no atom moved and the spins started along c. All the others leave it out. In our tests on six compounds, our DFT code and VASP differed by 0.01 eV per atom on average in the coupling's effect on the formation energy.", "The hull is built from a list of measured and predicted phases of these elements, in the same method. Most of those were relaxed by a learned potential and then loosely by DFT, which in a few left the potential's cell as it was.", "The energies of the metals with a U, and of O₂, F₂ and Cl₂, each have a shift that is fitted to measured formation enthalpies.", "In our tests on fluorides of Cr and Co, the method favoured the metal's higher valence by about 0.2 eV per metal atom, which bears on the energy above the hull.", "The states at the Fermi level are averaged over about 0.1 eV.", "A label such as F1 counts that element's sites, in the structure's order.", "The formation energy is relative to hcp Tl, Mn's fitted energy, Cr's fitted energy and F₂'s fitted energy.", "Our list of phases has no other structure of this formula, so none was compared.", "r²SCAN+U can choose the wrong magnetic order, or give one to a crystal that really has none."], "caution": "Some of these results are doubtful; see the notes after them.", "structure": {"cell": {"a": 7.494, "c": 18.013}, "sites": [["Tl", "6c", 0, 0, 0.333], ["Mn", "3a", 0, 0, 0], ["Cr", "9d", 0.5, 0, 0.5], ["F", "18h", 0.1219, 0.8781, 0.1877], ["F", "18h", 0.1374, 0.8626, 0.938]], "relaxed_in": "r²SCAN+U (U = 1.7 eV on Mn and 1 eV on Cr)", "before_relaxation": {"source": "a calculated one from the Alexandria database", "space_group": "R-3m", "cell": {"a": 7.611, "c": 18.386}, "sites": [["Tl", "6c", 0, 0, 0.3345], ["Mn", "3a", 0, 0, 0], ["Cr", "9d", 0.5, 0, 0.5], ["F", "18h", 0.1228, 0.8772, 0.1878], ["F", "18h", 0.1368, 0.8632, 0.9382]]}}, "values": {"formation_energy_eV_per_atom": -2.747, "energy_above_hull_meV_per_atom": 14, "band_gap_eV": 0.0, "states_at_fermi_level_per_eV_per_atom": 0.22, "unenhanced_sommerfeld_coefficient_mJ_per_K2_per_mol_of_atoms": 0.52, "density_g_per_cm3": 4.82, "volume_Å3_per_atom": 16.22, "magnetic_order": "ferrimagnetic", "kind_of_order_is_decided_in_this_method": false, "net_moment_μB_per_formula_unit": 5.0, "formation_energy_with_spin_orbit_eV_per_atom": -2.724, "band_gap_with_spin_orbit_eV": 0.0, "states_at_fermi_level_with_spin_orbit_per_eV_per_atom": 0.22, "dimensions_of_bonding": 3, "is_polar": false, "nearest_neighbours_Å": {"Cr–F": 1.92, "Mn–F": 2.1, "Tl–F": 2.77}, "neighbours": {"Tl": "6 F (3 at 2.77 and 3 at 3.06 Å)", "Mn": "6 F at 2.10 Å [MnF₆ octahedron, angles 86 to 94°]", "Cr": "6 F (2 at 1.92 and 4 at 1.98 Å) [CrF₆ octahedron]", "F1": "2 Cr at 1.98 Å (143° apart) and 1 Tl at 3.06 Å", "F2": "1 Cr at 1.92 Å, 1 Mn at 2.10 Å (Cr–F–Mn 133°) and 1 Tl at 2.77 Å"}, "shortest_distances_of_other_pairs_Å": {"Tl–Cr": 3.69, "Mn–Cr": 3.7, "Cr–Cr": 3.75}, "lowest_mixture_of_other_formulas": [{"formula": "TlCrF4", "space_group": "C2/c", "share_of_atoms": 0.667, "formation_energy_eV_per_atom": -2.726, "structure_is_by_analogy": true}, {"formula": "MnF2", "space_group": "P4_2/mnm", "share_of_atoms": 0.167, "formation_energy_eV_per_atom": -2.953, "structure_is_from": "the Materials Project"}, {"formula": "CrF3", "space_group": "R-3c", "share_of_atoms": 0.148, "formation_energy_eV_per_atom": -3.044, "structure_is_from": "the Materials Project"}, {"formula": "Cr", "share_of_atoms": 0.018}], "energy_above_that_mixture_meV_per_atom": 14}, "notes_on_the_results": {"notes": ["DFT reaches this structure both by itself and after a learned potential has taken the relaxation's first steps. No distortion of lower symmetry was looked for, except any that an order of spins or orbitals brings, so the crystal may be unstable against one.", "Through its 6 F, Tl shares faces with 3 Cr, and corners with 3 Mn. Through its 6 F, Mn shares corners with 6 Tl and 6 Cr. Through its 6 F, Cr shares faces with 2 Tl, and corners with 2 Mn and 4 Cr (Cr–F–Cr 143°).", "The lowest calculated mixture of competing phases rests on the fitted energy of Cr, with which that metal's compounds are usually off by 0.1 eV for each of its atoms, and seldom by over 0.3. Alloys and other metal-rich compounds of Cr are left out in r²SCAN+U, and one of them might lower the mixture.", "The magnetic order is undecided, since the lowest states are too close to rank with confidence.", "Occupations of the d shells' natural orbitals, out of 1 for each spin, with U = 1 eV on Cr and 1.7 eV on Mn: Mn, majority 1.00 × 3, 0.99 × 2 and minority 0.07 × 2, 0.02 × 3; Cr, majority 0.98 × 2, 0.97, 0.46, 0.23 and minority 0.17, 0.14, 0.07 × 2, 0.06.", "The electrons with a U may settle in several states, and this is the lowest that a search found in this cell.", "Its Fermi level lies about 0.2 eV above a gap of about 2.1 eV, with 1 electron between them for every 18 atoms.", "The crystal comes out as a metal with its U, which suits insulators: a U favours moments, and an order of charges or orbitals that would open a gap can be missed."]}, "run_times": {"relaxation_and_ground_state": ["The learned potential PET-OMat, first guess at the structure, which DFT may not use (18 atoms): 13 s on 4 vCPUs (AMD EPYC).", "Our DFT code, r²SCAN+U single point, 8 runs (18 atoms, spin-polarised): from 9 s (16 k-points, light settings) to 25 s (4×4×4 k-mesh, light settings) on 4 vCPUs (Intel Xeon), summing to 2.3 min.", "Our DFT code, r²SCAN+U single point, 7 runs (spin-polarised, light settings): from 13 s to 37 s (both of those: 36 atoms, 32 k-points) on 16 vCPUs (Intel Xeon), summing to 2.8 min.", "Our DFT code, r²SCAN+U search for the lowest filling of the orbitals, 3 runs (18 atoms, 2×2×2 k-mesh, spin-polarised, light settings): 15 s to 2.5 min each on 4 vCPUs (Intel Xeon), summing to 4.1 min.", "Our DFT code, r²SCAN+U relaxation, 6 runs (spin-polarised): from 16 s (18 atoms, 7×7×7 k-mesh, 2 steps) to 2.0 min (36 atoms, 200 k-points, 4 steps) on 16 vCPUs, summing to 4.4 min.", "Our DFT code, r²SCAN+U single point with band energies, 2 runs (18 atoms, 400 k-points, spin-polarised): 47 s (bands at 101 k-points) and 91 s (bands at 25 k-points) on 16 vCPUs (Intel Xeon).", "Our DFT code, r²SCAN+U single point with density of states (18 atoms, 4×4×4 k-mesh, 8×8×8 k-mesh for the density of states, spin-polarised): 33 s on 16 vCPUs (Intel Xeon).", "Our DFT code, r²SCAN+U+SOC single point with density of states (18 atoms, 4×4×4 k-mesh, 8×8×8 k-mesh for the density of states): 96 s on 16 vCPUs (Intel Xeon).", "Together these used 3.5 vCPU-hours."]}}